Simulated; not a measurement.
{"formula": "La3Tl2Sn5", "space_group": "Cmmm", "property": "relaxed structure and formation energy", "method": {"name": "r²SCAN", "program": "our DFT code", "known_error": "On alloys and other crystals with few anions or none in our tests, it missed measured formation enthalpies by 0.05 eV per atom and volumes by 1.5% on average. Its competing phases and elements may have used any of our builds. Put on one zero, their energies agreed within 0.13 meV per atom in nine of ten, but about one magnetic run in fifty ended in another state."}, "notes": ["A learned potential took the relaxation's first steps, and DFT finished it. No distortion of lower symmetry was looked for, except any that an order of spins or orbitals brings, so the crystal may be unstable against one.", "The values with spin–orbit coupling rest on a further run, with no atom moved. All the others leave it out. In our tests on six compounds, our DFT code and VASP differed by 0.01 eV per atom on average in the coupling's effect on the formation energy.", "The hull is built from a list of measured and predicted phases of these elements, in the same method. Most of those were relaxed by a learned potential and then loosely by DFT, which in a few left the potential's cell as it was.", "Without spin–orbit coupling, which lowers free atoms of Tl, Pb, Bi and Po, the cohesive energy is too high.", "The states at the Fermi level are averaged over about 0.1 eV.", "A label such as La1 counts that element's sites, in the structure's order.", "The formation energy is relative to double hcp La, hcp Tl and grey Sn.", "Our list of phases has no other structure of this formula, so none was compared.", "r²SCAN puts grey tin, the reference for Sn, about 0.1 eV per atom too far below white tin, the metal (against the real difference in Mehl et al., arXiv:2010.07168). So a metal's formation energy can be about 0.1 eV too high for each Sn atom, as our fit to measured intermetallics also finds, with a wide scatter. That changes its energy above the hull only where elemental Sn is a competing phase."], "values": {"formation_energy_eV_per_atom": -0.627, "energy_above_hull_meV_per_atom": 14, "cohesive_energy_eV_per_atom": 3.85, "band_gap_eV": 0.0, "states_at_fermi_level_per_eV_per_atom": 0.56, "unenhanced_sommerfeld_coefficient_mJ_per_K2_per_mol_of_atoms": 1.33, "density_g_per_cm3": 8.08, "volume_Å3_per_atom": 29.17, "magnetic_order": "none", "formation_energy_with_spin_orbit_eV_per_atom": -0.638, "band_gap_with_spin_orbit_eV": 0.0, "states_at_fermi_level_with_spin_orbit_per_eV_per_atom": 0.57, "dimensions_of_bonding": 3, "is_polar": false, "nearest_neighbours_Å": {"Sn–Sn": 3.02, "La–Sn": 3.32, "Tl–Sn": 3.33}, "neighbours": {"La1": "8 Sn (4 at 3.32 and 4 at 3.34 Å) and 4 Tl at 3.51 Å [cuboctahedron]", "La2": "8 Sn (2 at 3.35, 4 at 3.41 and 2 at 3.63 Å), 2 Tl at 3.35 Å and 2 La at 4.13 Å", "Tl": "6 Sn (4 at 3.33 and 2 at 3.43 Å) and 4 La (2 at 3.35 and 2 at 3.51 Å)", "Sn1": "4 La at 3.32 Å, 4 Sn at 3.43 Å and 4 Tl at 3.43 Å [cuboctahedron]", "Sn2": "4 Tl at 3.33 Å, 4 La (2 at 3.34 and 2 at 3.35 Å) and 2 Sn at 3.43 Å", "Sn3": "2 Sn at 3.02 Å (99° apart) and 6 La (4 at 3.41 and 2 at 3.63 Å)"}, "lowest_mixture_of_other_formulas": [{"formula": "La3Sn5", "space_group": "Fdd2", "share_of_atoms": 0.8, "formation_energy_eV_per_atom": -0.801, "structure_is_by_analogy": true}, {"formula": "Tl", "share_of_atoms": 0.2}], "energy_above_that_mixture_meV_per_atom": 14}, "structure": {"cell": {"a": 4.576, "b": 26.421, "c": 4.825}, "sites": [["La", "2a", 0, 0, 0], ["La", "4i", 0, 0.1848, 0], ["Tl", "4j", 0, 0.0966, 0.5], ["Sn", "2c", 0.5, 0, 0.5], ["Sn", "4i", 0, 0.4079, 0], ["Sn", "4j", 0, 0.2873, 0.5]], "relaxed_in": "r²SCAN", "before_relaxation": {"source": "a guess, made by putting other elements into another crystal's structure, and relaxing or resizing it with learned potentials", "space_group": "Cmmm", "cell": {"a": 4.572, "b": 26.155, "c": 4.834}, "sites": [["La", "2a", 0, 0, 0], ["La", "4i", 0, 0.186, 0], ["Tl", "4j", 0, 0.099, 0.5], ["Sn", "2c", 0.5, 0, 0.5], ["Sn", "4i", 0, 0.4087, 0], ["Sn", "4j", 0, 0.2887, 0.5]]}}, "notes_on_the_results": {"notes": ["The relaxed crystal is itself among the listed phases, one built by analogy with a form of La₃Pb₂Sn₅.", "No lower state came from starting with parallel or opposed spins."]}, "run_times": {"relaxation_and_ground_state": ["The learned potential PET-MAD, first guess at the structure, which DFT may not use (10 atoms): 11 s on 4 vCPUs (AMD EPYC).", "Our DFT code, r²SCAN single point, 8 runs (10 atoms): from 10 s (120 k-points, light settings) to 58 s (120 k-points, spin-polarised, light settings) on 4 vCPUs, summing to 3.7 min.", "Our DFT code, r²SCAN single point, 5 runs: from 8 s (10 atoms, 432 k-points) to 31 s (20 atoms, 100 k-points, spin-polarised, light settings) on 16 vCPUs (Intel Xeon), summing to 85 s.", "Our DFT code, r²SCAN relaxation, 2 runs (10 atoms, 5 steps): 18 s (160 k-points) and 28 s (432 k-points) on 16 vCPUs (Intel Xeon).", "Our DFT code, r²SCAN single point with band energies (10 atoms, 160 k-points, bands at 166 k-points): 14 s on 16 vCPUs (Intel Xeon).", "Our DFT code, r²SCAN single point with density of states (10 atoms, 100 k-points, 800-point k-mesh for the density of states): 16 s on 16 vCPUs (Intel Xeon).", "Our DFT code, r²SCAN+SOC single point with density of states (10 atoms, 100 k-points, 800-point k-mesh for the density of states): 45 s on 16 vCPUs (Intel Xeon).", "Together these used 71 vCPU-minutes."]}}